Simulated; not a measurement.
{"formula": "GdYPt4Sn2", "space_group": "P-6m2", "property": "magnetic ground state among collinear orders", "method": {"name": "r²SCAN", "program": "dft", "known_error": "On compounds whose moments are Gd's in our tests, it told rightly whether a magnet has a net moment or is an antiferromagnet in 74 of 88, and gave a net moment to 14 of the 68 antiferromagnets. Its competing phases and elements may have used any of our builds. Put on one zero, their energies agreed within 0.13 meV per atom in nine of ten, but about one magnetic run in fifty ended in another state."}, "notes": ["The moments are spins alone, and a site's is that within a sphere whose radius is about 0.4 of its atom's shortest bond.", "The values with spin–orbit coupling rest on a further run, with no atom moved and the spins started along c. All the others leave it out.", "r²SCAN can choose the wrong magnetic order in a metal."], "caution": "Some of these results are doubtful; see the notes after them.", "structure": {"cell": {"a": 4.536, "c": 9.121}, "sites": [["Gd", "1a", 0, 0, 0], ["Y", "1d", "1/3", "2/3", 0.5], ["Pt", "2g", 0, 0, 0.3393], ["Pt", "2h", "1/3", "2/3", 0.163], ["Sn", "2i", "2/3", "1/3", 0.2516]], "relaxed_in": "r²SCAN", "starting_structure": "a calculated one from the Open Quantum Materials Database"}, "values": {"magnetic_order": "antiferromagnetic", "kind_of_order_is_decided_in_this_method": false, "net_moment_μB_per_formula_unit": 0.0, "site_moments_μB": {"Gd": [7.05, -7.05]}, "with_spin_orbit": {"sizes_of_spin_moments_μB": {"Gd": 7.02}}, "without_it_on_the_same_k_points": {"sizes_of_spin_moments_μB": {"Gd": 7.05}}, "list_of_orders": [{"order": "parallel spins", "energy_meV_per_magnetic_atom": 0}, {"order": "the ground state's order (spins opposed in 2/3 of the Gd–Gd pairs at 4.53 Å and all at 9.13 Å)", "energy_meV_per_magnetic_atom": 0.5}, {"order": "spins opposed in 2/3 of the Gd–Gd pairs at 4.53 Å and none at 9.13 Å", "energy_meV_per_magnetic_atom": 0.6}, {"order": "spins opposed in none of the Gd–Gd pairs at 4.53 Å and all at 9.13 Å", "energy_meV_per_magnetic_atom": 3.4}]}, "ground_state": {"method": "r²SCAN", "program": "dft", "energy_above_hull_meV_per_atom": 1}, "notes_on_the_results": {"notes": ["By their coarse meshes of k-points, the list's energies can be several meV off.", "The magnetic order is undecided, since the lowest states are too close to rank with confidence. One of them has a net moment of 7.2 μB per formula unit, and the values are for another. Spins are opposed in 2/3 of the Gd–Gd pairs at 4.54 Å. The spins form alternating (101) layers, 3.6 Å apart.", "This is the lowest state found from four collinear starts. The list's distances and energies, per Gd, are from rougher runs with fewer k-points, on the structure relaxed from parallel spins. With the two compared states relaxed and with the full k-points, this state lies 2.0 meV per Gd below parallel spins."]}}